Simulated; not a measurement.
{"material": "amorphous La₀.₆Sc₀.₄O₁.₅ on SiGe", "family": "amorphous insulators on silicon, germanium and other cubic channels", "design": {"channel": "SiGe", "host": "La", "guest": "Sc", "share": 0.4, "nitrogen": 0}, "what": "one cell of amorphous La₀.₆Sc₀.₄O₁.₅", "formula": "La24Sc16O60", "method": "Quenched from the melt with the learned potential PET-MAD, which also gave the vibrations, and relaxed with its cell in r²SCAN (our DFT code). The gap with vibrations is from one snapshot, so its difference from the gap at rest is noisy. A gap is at Γ. It passes over one filled level for every 20 anions, and up to as many empty ones that are spread over fewer than ten atoms. The optical permittivity is from r²SCAN in VASP.", "check_against_measurements": {"summary": "This method failed its check, against internal photoemission from one group on 12 channels and photoemission from seven groups on silicon. Between channels, a change in the insulator's conduction edge over the channel's valence edge was 0.68 eV off (root mean square), where 0.5 was allowed and predicting no change gives 0.70. A change of insulator was 0.69 eV off for electrons, against 0.64, and 0.87 for holes, against 0.92. Without silica, both were about twice as far off as predicting no change. Against internal photoemission, the conduction edges of insulators other than silica lay 0.5 eV too low on silicon, on average, and 0.5 eV too high on germanium. Barriers for holes were 0.7 eV too high on average, and Al₂O₃'s and HfO₂'s on silicon 0.9 to 2.3 eV too high. Nine of the alloy channels weren't compared, SiGe among them. The channel's gap, which the barrier for electrons subtracts, is unchecked, as are the density, the permittivity and the bonds.", "properties": {}}, "caveats": ["By our own rule, a cell is partly crystallised if its cations' strongest Bragg peak is over half a perfect crystal's. Glassy ones have 0.15 to 0.4 of it, and some lie between.", "The hybrid's gaps of these glasses can miss those of real films by about 2 eV either way. Silica's is 9.9 eV against a measured 8.9 (Afanas'ev and Stesmans, 2000)."], "quench_ps": 13.8, "partly_crystallised": false, "density_g_cm3": 5.274, "optical_permittivity_zz": 4.141, "gap_ev": {"r2scan": 4.079, "hse06": 5.073, "dielectric_dependent_pbe0": 5.741, "dielectric_dependent_pbe0_with_vibrations": 5.514}, "cations": {"La": {"anions_around": 6.417, "median_bond_angstrom": 2.459}, "Sc": {"anions_around": 5.5, "median_bond_angstrom": 2.088}}, "largest_force_left_ev_angstrom": 0.022, "structure_from_learned_potential": {"lattice_angstrom": [[11.607, 0.0, 0.0], [0.0, 11.607, 0.0], [0.0, 0.0, 11.607]], "sites_fractional": [["O", 0.8287, 0.2279, 0.8764], ["Sc", 0.6792, 0.8516, 0.2815], ["O", 0.132, 0.2369, 0.117], ["O", 0.5453, 0.8552, 0.5913], ["La", 0.5663, 0.391, 0.0552], ["Sc", 0.2973, 0.2989, 0.2054], ["O", 0.7442, 0.8815, 0.4391], ["La", 0.4363, 0.1136, 0.7242], ["O", 0.0532, 0.6829, 0.8666], ["O", 0.2056, 0.7335, 0.1598], ["La", 0.9095, 0.611, 0.9845], ["O", 0.1879, 0.0175, 0.9548], ["Sc", 0.6076, 0.9879, 0.5], ["O", 0.5472, 0.9625, 0.3319], ["O", 0.2222, 0.8721, 0.3848], ["La", 0.6339, 0.681, 0.5198], ["La", 0.6772, 0.2758, 0.5782], ["La", 0.6733, 0.5812, 0.8191], ["O", 0.5933, 0.2369, 0.7666], ["La", 0.1663, 0.5372, 0.4268], ["O", 0.3111, 0.7636, 0.883], ["O", 0.3148, 0.581, 0.7428], ["Sc", 0.859, 0.0155, 0.4025], ["La", 0.4601, 0.8677, 0.9706], ["O", 0.7913, 0.4195, 0.4477], ["O", 0.5264, 0.7335, 0.8041], ["O", 0.9708, 0.8003, 0.0715], ["O", 0.6298, 0.1929, 0.0555], ["O", 0.8632, 0.4994, 0.8057], ["Sc", 0.2364, 0.0725, 0.1159], ["Sc", 0.6175, 0.6563, 0.1388], ["O", 0.0, 0.9232, 0.443], ["La", 0.6857, 0.8723, 0.7552], ["O", 0.6085, 0.8512, 0.1105], ["O", 0.2321, 0.1265, 0.5218], ["O", 0.3157, 0.2765, 0.7463], ["O", 0.9826, 0.5617, 0.1674], ["O", 0.4012, 0.4367, 0.1574], ["O", 0.0992, 0.4136, 0.7615], ["Sc", 0.1567, 0.0364, 0.3876], ["La", 0.1402, 0.2815, 0.608], ["La", 0.4797, 0.4795, 0.3558], ["La", 0.3743, 0.8104, 0.2853], ["O", 0.4538, 0.2699, 0.2963], ["O", 0.5053, 0.3446, 0.5084], ["O", 0.9983, 0.1399, 0.364], ["Sc", 0.3848, 0.6028, 0.9081], ["O", 0.8998, 0.2944, 0.6463], ["La", 0.0353, 0.7946, 0.2663], ["Sc", 0.1453, 0.5758, 0.7752], ["O", 0.3085, 0.9587, 0.7288], ["O", 0.0824, 0.1798, 0.7884], ["O", 0.5741, 0.7117, 0.3201], ["O", 0.7675, 0.7515, 0.9042], ["O", 0.0126, 0.3972, 0.9805], ["O", 0.3701, 0.9586, 0.1303], ["O", 0.0992, 0.9959, 0.1988], ["La", 0.3698, 0.7704, 0.6725], ["La", 0.2118, 0.3138, 0.9179], ["O", 0.6977, 0.5453, 0.019], ["O", 0.4541, 0.6128, 0.5463], ["O", 0.7865, 0.0054, 0.877], ["La", 0.8287, 0.5394, 0.2869], ["O", 0.499, 0.119, 0.5331], ["O", 0.5007, 0.4758, 0.8756], ["Sc", 0.9061, 0.2875, 0.4077], ["O", 0.7758, 0.7196, 0.1978], ["La", 0.9774, 0.7891, 0.5891], ["Sc", 0.161, 0.024, 0.7857], ["O", 0.6582, 0.4946, 0.6375], ["Sc", 0.9392, 0.3492, 0.831], ["O", 0.0944, 0.6238, 0.6158], ["O", 0.2472, 0.5189, 0.9727], ["O", 0.0301, 0.3981, 0.472], ["Sc", 0.673, 0.1484, 0.8952], ["O", 0.9136, 0.328, 0.2369], ["O", 0.2825, 0.3767, 0.4864], ["La", 0.5086, 0.1057, 0.1927], ["O", 0.3287, 0.6106, 0.3175], ["Sc", 0.3774, 0.2189, 0.4486], ["O", 0.7754, 0.1656, 0.4328], ["O", 0.5521, 0.0091, 0.8622], ["O", 0.9654, 0.6555, 0.4116], ["O", 0.7252, 0.0327, 0.6306], ["O", 0.6303, 0.4984, 0.2267], ["La", 0.1473, 0.8147, 0.9833], ["La", 0.7992, 0.889, 0.0395], ["Sc", 0.0439, 0.4023, 0.1477], ["La", 0.8938, 0.503, 0.6013], ["O", 0.8268, 0.982, 0.2336], ["La", 0.8941, 0.0977, 0.7302], ["O", 0.7948, 0.7141, 0.644], ["O", 0.1878, 0.4418, 0.2337], ["O", 0.2794, 0.1353, 0.2933], ["O", 0.0266, 0.9378, 0.7293], ["Sc", 0.2863, 0.57, 0.148], ["La", 0.4405, 0.4403, 0.67], ["O", 0.4469, 0.6612, 0.0704], ["La", 0.9609, 0.1355, 0.1655], ["O", 0.3548, 0.2069, 0.0685]]}, "structure_after_r2scan": {"lattice_angstrom": [[11.625, 0.047, -0.156], [0.047, 11.543, -0.118], [-0.156, -0.118, 11.766]], "sites_fractional": [["O", 0.8349, 0.2256, 0.8854], ["Sc", 0.6793, 0.8522, 0.285], ["O", 0.1301, 0.2369, 0.115], ["O", 0.5476, 0.8527, 0.59], ["La", 0.5636, 0.3896, 0.0576], ["Sc", 0.2966, 0.2972, 0.2042], ["O", 0.7523, 0.8891, 0.4388], ["La", 0.4433, 0.1114, 0.7222], ["O", 0.0526, 0.6807, 0.8696], ["O", 0.2077, 0.7323, 0.1551], ["La", 0.912, 0.6093, 0.9846], ["O", 0.1843, 0.0168, 0.9514], ["Sc", 0.6104, 0.9855, 0.5032], ["O", 0.5489, 0.9651, 0.333], ["O", 0.2236, 0.8753, 0.3726], ["La", 0.6299, 0.673, 0.5215], ["La", 0.679, 0.2768, 0.5818], ["La", 0.6668, 0.5733, 0.8258], ["O", 0.5988, 0.2359, 0.7695], ["La", 0.1685, 0.535, 0.4305], ["O", 0.3076, 0.7614, 0.8839], ["O", 0.3135, 0.5774, 0.7458], ["Sc", 0.8625, 0.0217, 0.3942], ["La", 0.4574, 0.8701, 0.9677], ["O", 0.7923, 0.4283, 0.4486], ["O", 0.5275, 0.7336, 0.8043], ["O", 0.9682, 0.8012, 0.0706], ["O", 0.6287, 0.1913, 0.0555], ["O", 0.8576, 0.4972, 0.8102], ["Sc", 0.2328, 0.0735, 0.1118], ["Sc", 0.6155, 0.6553, 0.1407], ["O", 0.0047, 0.9276, 0.4318], ["La", 0.689, 0.8677, 0.7572], ["O", 0.6037, 0.852, 0.1145], ["O", 0.2341, 0.1281, 0.514], ["O", 0.3151, 0.2724, 0.7465], ["O", 0.985, 0.5642, 0.1686], ["O", 0.402, 0.4349, 0.1626], ["O", 0.0915, 0.4199, 0.7557], ["Sc", 0.1566, 0.0386, 0.3784], ["La", 0.141, 0.2784, 0.609], ["La", 0.4819, 0.4759, 0.3542], ["La", 0.3767, 0.8116, 0.2807], ["O", 0.4533, 0.267, 0.2972], ["O", 0.505, 0.3429, 0.5069], ["O", 0.9971, 0.1444, 0.3561], ["Sc", 0.3803, 0.5992, 0.913], ["O", 0.8937, 0.2942, 0.6549], ["La", 0.0408, 0.7922, 0.2617], ["Sc", 0.1438, 0.5812, 0.7702], ["O", 0.3134, 0.9589, 0.7332], ["O", 0.0839, 0.1815, 0.7883], ["O", 0.5762, 0.7132, 0.3226], ["O", 0.7639, 0.7465, 0.9055], ["O", 0.0167, 0.4007, 0.9797], ["O", 0.3679, 0.9591, 0.1266], ["O", 0.0975, 0.9981, 0.1912], ["La", 0.3728, 0.7667, 0.676], ["La", 0.2119, 0.3138, 0.9175], ["O", 0.6964, 0.5435, 0.0242], ["O", 0.4489, 0.6123, 0.5508], ["O", 0.7922, 0.0021, 0.8819], ["La", 0.8323, 0.5431, 0.2866], ["O", 0.4997, 0.1176, 0.5335], ["O", 0.4966, 0.4722, 0.8797], ["Sc", 0.9046, 0.2926, 0.4036], ["O", 0.7747, 0.7217, 0.1995], ["La", 0.9731, 0.7937, 0.5727], ["Sc", 0.1638, 0.0233, 0.7841], ["O", 0.6558, 0.4915, 0.641], ["Sc", 0.939, 0.348, 0.8325], ["O", 0.0966, 0.6333, 0.6137], ["O", 0.2502, 0.5129, 0.9777], ["O", 0.0291, 0.3967, 0.4779], ["Sc", 0.6773, 0.1469, 0.8979], ["O", 0.9125, 0.3347, 0.2356], ["O", 0.282, 0.3774, 0.4948], ["La", 0.5094, 0.1028, 0.1916], ["O", 0.3285, 0.6116, 0.3195], ["Sc", 0.3778, 0.2166, 0.4469], ["O", 0.7817, 0.1699, 0.4397], ["O", 0.5571, 0.0063, 0.8636], ["O", 0.9734, 0.6596, 0.4052], ["O", 0.7209, 0.0337, 0.6384], ["O", 0.6299, 0.4996, 0.2292], ["La", 0.1446, 0.816, 0.9845], ["La", 0.7929, 0.886, 0.0434], ["Sc", 0.0438, 0.4026, 0.147], ["La", 0.8944, 0.5028, 0.6101], ["O", 0.8199, 0.988, 0.2306], ["La", 0.8926, 0.0956, 0.7357], ["O", 0.797, 0.7116, 0.6362], ["O", 0.1888, 0.441, 0.2352], ["O", 0.2783, 0.137, 0.2886], ["O", 0.0296, 0.9405, 0.7184], ["Sc", 0.2854, 0.5682, 0.1515], ["La", 0.4358, 0.4371, 0.6681], ["O", 0.4456, 0.6596, 0.0727], ["La", 0.9571, 0.1377, 0.1594], ["O", 0.3508, 0.2078, 0.066]]}, "run_times": ["r²SCAN and HSE06 on the channel's crystal in our DFT code (8 atoms): 40 s on 16 vCPUs (AMD EPYC).", "melt, quench and vibrations of the glass with PET-MAD, 6 runs (100 atoms): 939 to 1,345 s each on 4 vCPUs (Intel Xeon).", "r²SCAN relaxation of the glass in our DFT code, 6 runs (100 atoms): 107 to 653 s each on 16 vCPUs (AMD EPYC, Intel Xeon).", "levels of the glass in our DFT code, once with HSE06 and twice with dielectric-dependent PBE0, 6 runs (100 atoms): 253 to 316 s each on 16 vCPUs (AMD EPYC).", "melt and quench of the insulator on the channel with PET-MAD, 10 runs (214 atoms): 508 to 1,032 s each on 16 vCPUs (AMD EPYC, Intel Xeon).", "r²SCAN relaxation of the stack in our DFT code, 10 runs (214 atoms): 209 to 1,281 s each on 16 vCPUs (AMD EPYC, Intel Xeon)."]}